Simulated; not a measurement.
{"formula": "SiAsS", "space_group": "P-1", "property": "electronic permittivity and Born charges", "method": {"name": "HSE06 perturbation theory, with the ions held, on the structure from r²SCAN+rVV10", "program": "dft", "known_error": "In our tests of HSE06 on 19 crystals without moments, the electronic permittivity was typically 2% from the measured one, and at worst 35% too low."}, "notes": ["Those differ slightly, which adds to the error of any difference between the runs, and can by itself fail a check.", "The indices and the reflectance, at normal incidence, hold well below the gap and above the vibrations, and the polarisability is by Clausius and Mossotti's relation. A single permittivity is a mean over directions, and the single index and the reflectance follow from the mean electronic permittivity. The principal indices are listed lowest first, and the birefringence is their spread.", "Tensors have x along a and y in the plane of a and b, and a Born tensor is that of the atom at its site's listed position, with a row for each direction of the field.", "The structure's stability wasn't tested in HSE06.", "The remaining notes are on the crystal's structure and ground state.", "The gap in r²SCAN+rVV10 is typically 20 to 30% too narrow, by our tests."], "caution": "Some of these results are doubtful; see the notes after them.", "structure": {"cell": {"a": 4.395, "b": 5.847, "c": 6.075, "alpha": 66.33, "beta": 78.28, "gamma": 89.91}, "sites": [["Si", "2i", 0.0006, 0.2602, 0.4987], ["As", "2i", 0.4016, 0.0789, 0.3075], ["S", "2i", 0.1311, 0.3933, 0.7529]], "relaxed_in": "r²SCAN+rVV10", "starting_structure": "a calculated one from the Alexandria database"}, "values": {"electronic_permittivity": 6.46, "refractive_index": 2.54, "principal_refractive_indices": [2.157, 2.688, 2.737], "birefringence": 0.58, "reflectance_below_the_gap": 0.189, "electronic_polarisability_Å3_per_formula_unit": 10.7, "electronic_permittivity_tensor": [[7.44, -0.07, 0.32], [-0.07, 7.24, 0.06], [0.32, 0.06, 4.69]], "born_charges_e": [{"site": "Si", "mean": 2.23, "tensor": [[2.2, -0.02, -0.24], [0, 3.75, -0.01], [0.47, 0, 0.75]]}, {"site": "As", "mean": -0.58, "tensor": [[-1.06, 0, 0.6], [0, -0.87, -0.02], [-0.04, -0.03, 0.2]]}, {"site": "S", "mean": -1.66, "tensor": [[-1.14, 0.02, -0.37], [-0.01, -2.89, 0.03], [-0.43, 0.04, -0.95]]}]}, "ground_state": {"method": "r²SCAN+rVV10", "program": "dft", "energy_above_hull_meV_per_atom": 67, "magnetic_order": "none"}, "notes_on_the_results": {"notes": ["Light that passes straight through the layers has indices of 2.685 and 2.729, which differ by 0.044.", "Where the gap without exact exchange is narrow or closed, as it is here, HSE06's electronic permittivity can be far off."]}, "run_times": {"this_property": ["HSE06 single point (6 atoms, 36 k-points): 9 s on 16 vCPUs (AMD EPYC).", "HSE06 DFPT permittivity and Born charges with their ground state (6 atoms, 36 k-points): 68 min on 16 vCPUs (AMD EPYC).", "HSE06 DFPT permittivity and Born charges with their ground state (6 atoms, 140 k-points): 53 min on 32 vCPUs (AMD EPYC).", "r²SCAN DFPT permittivity and Born charges with their ground state (6 atoms, 36 k-points): 13 s on 16 vCPUs (AMD EPYC).", "r²SCAN DFPT permittivity and Born charges with their ground state (6 atoms, 112 k-points, further k-points of its own for the field's response): 28 s on 16 vCPUs (AMD EPYC).", "Together these used 47 vCPU-hours."]}}